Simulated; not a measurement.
{"title": "H₂O breaking the Si–Si back bond of (*Ge)(*GeH)(*Si)Si(OH), on Si₀.₅Ge₀.₅(100), with OH on each dimer's Si and H on its Ge, on alternate sides of the row, at site 2", "sort": "cleavage of a back bond", "process": "chemical etching, by neutral molecules or atoms in a vacuum, with no ions, light or solvent", "equation": "(*Ge)(*GeH)(*Si)Si(OH) + H₂O(g) → (*Ge)(*GeH)Si(OH)₂ + *SiH", "notation": "A star marks an atom that is bound to the rest of the solid, a dot a dangling bond, and (g) one molecule or atom in the gas.", "surface": "Si₀.₅Ge₀.₅(100), with OH on each dimer's Si and H on its Ge, on alternate sides of the row.", "molecules": ["H₂O, water"], "series": [{"series": "A molecule breaks one of a surface atom's bonds (the proton's relay: none; the surface: Si₀.₅Ge₀.₅(100), with OH on each dimer's Si and H on its Ge, on alternate sides of the row; the site: 2; the bond: to *Si (a back bond); the atom's end groups: (OH); the atom's bonds to the solid: 3)", "what_changes": "the etchant", "here": "H₂O"}, {"series": "A molecule breaks one of a surface atom's bonds (the etchant: H₂O; the surface: Si₀.₅Ge₀.₅(100), with OH on each dimer's Si and H on its Ge, on alternate sides of the row; the site: 2; the bond: to *Si (a back bond); the atom's end groups: (OH); the atom's bonds to the solid: 3)", "what_changes": "the proton's relay", "here": "none"}, {"series": "A molecule breaks one of a surface atom's bonds (the etchant: H₂O; the proton's relay: none; the surface: Si₀.₅Ge₀.₅(100), with OH on each dimer's Si and H on its Ge, on alternate sides of the row; the site: 2; the atom's end groups: (OH); the atom's bonds to the solid: 3; the kind of bond: one to the solid)", "what_changes": "the bond", "here": "to *Si (a back bond)"}, {"series": "A molecule breaks one of a surface atom's bonds (the etchant: H₂O; the proton's relay: none; the atom's end groups: (OH); the atom's bonds to the solid: 3; the kind of bond: one to the solid)", "what_changes": "the surface and its site, and where an atom has unlike bonds the one that breaks", "here": "Si₀.₅Ge₀.₅(100), with OH on each dimer's Si and H on its Ge, on alternate sides of the row; site 2; (*Ge)(*GeH)(*Si)Si(OH); bond to *Si (a back bond)"}], "method": {"slab": "The slab was cut from the bulk crystal, with 7 atomic layers and an H-capped back. The lowest 2 layers and their H are held. The best arrangements from annealing with the learned potential PET-MAD-S were at most 0.01 eV lower in DFT. For this record DFT relaxed all but the 32 held atoms of the slab's 84 (Ge₂₈Si₂₈H₂₄O₄), in a periodic cell of 11.07 by 11.07 Å at 90° (1.22 nm²) that is 27.5 Å high. The cell's sides and the held atoms' places were set beforehand, with our DFT code, another plane-wave PAW code.", "dft": "Plane-wave PAW DFT in VASP 6.6.1, with a cutoff of 500 eV, a 2×2 mesh of k-points shifted from Γ by 0.5 and 0.5 of a step, Gaussian smearing of 0.01 eV and a dipole correction. Each gas is one molecule in a box, at the same cutoff. The PAW datasets are VASP's Ge_GW, H_GW, O_GW_new and Si, whose projectors are applied in real space on slabs. Structures were converged on r²SCAN+rVV10's own forces, to 0.03 eV/Å unless a doubt says otherwise, by our optimiser, in which a learned potential only chooses the next point. Each energy is then a single point from a fresh start, with its total moment held at a whole number. Where a closed shell on a slab had orbitals that polarise easily, or a narrow gap, a start with opposed moments was tried too, and a triplet if that won, if the gap was narrow or, in r²SCAN+rVV10, if one atom had filled and empty levels close together. A molecule with a small gap was tried at other total moments. Other methods began from r²SCAN+rVV10's moments, and on a slab kept an open shell's total. The lowest state is given, and that search can miss a lower one. The values in HSE06-D3(BJ), rev-vdW-DF2 and RPBE are such single points on r²SCAN+rVV10's structures, and not those methods' own minima or saddles. RPBE has no dispersion term, so can put a state that dispersion binds, as it does a large adsorbed molecule, far too high. Short launches in RPBE start each run, seed its spins, and print the charges of r²SCAN+rVV10's orbitals, which they then hold still. Their energies and forces, of which VASP can warn, aren't used. HSE06's exact exchange is on VASP's coarser grid (PRECFOCK = Fast), which by an estimate puts about 1% of such cases off by 0.02 to 0.05 eV, or over 10% of a small value.", "search": "Paths were searched with the potential PET-MAD (PET-MAD-S 1.6, learned from r²SCAN without spin), with D3(BJ) added. From 1 choice of reacting atoms it relaxed 174 poses with the bonds half made, tried to climb from 24 of them to saddles, and drove the bonds from 16 other starts, and found 37 paths, repeats included. 3 of the lowest paths were then tried in DFT. The record gives one that runs downhill from the gas if there is one, and otherwise the lowest, preferring those without side reactions. Each saddle has a negative curvature in DFT, and was followed down on both sides. A lower path, or another reaction altogether, may exist. Any barrier between the gas and the path's start wasn't searched for in DFT. Beside those counts, a second search from 32 new starts, with another learned potential, offered DFT one further path. The lowest product was also sought by a second search, from new starts.", "clusters": "A value “on a cluster” is the slab's in HSE06-D3(BJ), plus the named method's less HSE06-D3(BJ)'s on H18Ge4O2Si5, which is cut from each structure around the reacting atoms, with H on its 13 cut bonds. A gas is its own cluster. Those runs are PySCF's, all-electron and scalar-relativistic (X2C), with density fitting and no counterpoise correction. The functionals are in x2c-TZVPPall with added diffuse functions, and the VV10 and rVV10 terms are evaluated on densities that were converged without them. Whatever the cluster leaves out, such as most of a molecule's binding by dispersion, stays the hybrid's. As a test of the cut, the change from r²SCAN+rVV10 to HSE06-D3(BJ) in the barrier differs by 0.03 eV between cluster and slab, or 2% of that value. In six steps of deposition, ωB97M-V's values on a cluster lay a mean 0.07 eV (6%) from its values on the whole slab in our DFT code, mostly binding more, and 0.19 eV (25%) for one adsorption.", "zero_point_terms": "They are harmonic, from the vibrations of 14 atoms at and around the reacting bonds, with all the others held. DFT's are from central differences of 0.03 Å, which soften the turning of an X–H, so that a free H₂'s or HF's reads up to about 200i cm⁻¹. "}, "known_errors": ["Where 17 saddles from the same search were set against experiments, mostly for small molecules on silicon and metals, r²SCAN+rVV10's energy from the gas was off by 0.38 eV on average (70% of their mean size), and too low in 16. Against seven measured activation energies of eliminations from silanes, halodisilanes and germanes in the gas, r²SCAN+rVV10 with zero-point terms was off by 0.18 eV on average (8%), and missed our mark on the changes between like reactions (0.28 eV off, or about 100% of their mean size). On those molecules ωB97M-V (7%) and CCSD(T) (5%) met our marks. The highest step of one atom's removal didn't predict the measured activation energies of eight whole etches of Si and SiO₂, and missed our mark. Three of those, all by halogens or their atoms, had a stage for which no path to a stable product was found, and the other five were off by 0.8 eV on average (about 80%). These checks, and any counts of repeated searches, are from calculations in our DFT code, another code. The quickest 26 of 28 steps that were searched afresh in both codes had the same sort of outcome, though in one a search found only a part of the path. Their r²SCAN+rVV10 barriers and other energies differed by a mean 0.018 eV (under 2%), and by at most 0.05 eV but for two reaction energies (0.13 and 0.28 eV), whose searches probably found different products. The other 2 weren't compared.", "In a random 44 steps with a whole barrier, a harder search from another seed moved that by a mean 0.04 eV (3%), and lowered no highest saddle by over 0.05 eV, but in two it found only a barrier 0.3 or 0.5 eV (5 or 48%) higher. Of eight with a partial or stray path, it lowered one by 1.05 eV (75% of those barriers' mean). Of 11 with no barrier, it gave a saddle in one. ", "Energies are electronic ones, extrapolated to no smearing, with no zero-point, thermal or entropy terms and no spin–orbit coupling. They hold for this slab and coverage, and the slab's size wasn't varied for this case."], "doubts": ["The alloy is one random arrangement, with each layer half Ge and every dimer Si–Ge, whereas Ge gathers at a real face."], "reacting_bonds": {"mechanism_searched": "The reacting Si atom gains OH, and the Si atom from which it parts gains H.", "site_and_mechanism": "directly", "bonds_to_form": ["Si49–O85", "Si42–H86"], "bonds_to_break": ["O85–H86", "Si49–Si42"]}, "outcome": "One saddle was found on the path.", "values": [{"quantity": "barrier", "definition": "The energy of the saddle less that of the adsorbed complex. The path itself starts 0.22 eV above the latter, and no barrier between those two was calculated.", "eV": {"r²SCAN+rVV10": 1.68, "HSE06-D3(BJ)": 1.7, "rev-vdW-DF2": 1.64, "RPBE": 1.77, "ωB97M-V on a cluster": 1.71}, "agreement": "The slab's 3 methods with dispersion span 0.06 eV, or 4% of r²SCAN+rVV10's value.", "zero_point_term_to_add_eV": {"r²SCAN+rVV10": -0.06}}, {"quantity": "saddle's energy from the gas", "definition": "The energy of the saddle less that of the reactants apart. It's negative where the saddle lies below the gas's level.", "eV": {"r²SCAN+rVV10": 0.99, "HSE06-D3(BJ)": 1.05, "rev-vdW-DF2": 0.99, "RPBE": 1.51, "ωB97M-V on a cluster": 1.08}, "agreement": "The slab's 3 methods with dispersion agree on the sign, and span 0.06 eV, or 6% of r²SCAN+rVV10's value. RPBE, without dispersion, has the same sign as r²SCAN+rVV10.", "zero_point_term_to_add_eV": {"r²SCAN+rVV10": 0.06}}, {"quantity": "reverse barrier", "definition": "The energy of the saddle less that of the path's end.", "eV": {"r²SCAN+rVV10": 1.64, "HSE06-D3(BJ)": 1.5, "rev-vdW-DF2": 1.53, "RPBE": 1.56, "ωB97M-V on a cluster": 1.74}, "agreement": "The slab's 3 methods with dispersion span 0.14 eV, or 9% of r²SCAN+rVV10's value.", "zero_point_term_to_add_eV": {"r²SCAN+rVV10": 0.02}}, {"quantity": "adsorption energy", "definition": "The energy of the adsorbed complex less that of the reactants apart. It's negative where the gas binds, before it reacts. Only places near the reacting sites were searched.", "eV": {"r²SCAN+rVV10": -0.69, "HSE06-D3(BJ)": -0.65, "rev-vdW-DF2": -0.65, "RPBE": -0.26, "ωB97M-V on a cluster": -0.63}, "agreement": "The slab's 3 methods with dispersion agree on the sign, and span 0.04 eV, or 6% of r²SCAN+rVV10's value. RPBE, without dispersion, has the same sign as r²SCAN+rVV10.", "zero_point_term_to_add_eV": {"r²SCAN+rVV10": 0.12}}, {"quantity": "reaction energy", "definition": "The energy of the path's end less that of the reactants apart. It's negative where the step releases energy. The product is the minimum in which this path ends, and may not be the lowest.", "eV": {"r²SCAN+rVV10": -0.65, "HSE06-D3(BJ)": -0.45, "rev-vdW-DF2": -0.54, "RPBE": -0.05, "ωB97M-V on a cluster": -0.66}, "agreement": "The slab's 3 methods with dispersion agree on the sign, and span 0.20 eV, or 31% of r²SCAN+rVV10's value. RPBE, without dispersion, has the same sign as r²SCAN+rVV10.", "zero_point_term_to_add_eV": {"r²SCAN+rVV10": 0.04}}], "rate_constants": {"about": "log₁₀ of rates in s⁻¹ over one saddle at one site, by harmonic transition-state theory. Each takes its method's energies, and r²SCAN+rVV10's quantum vibrations of the atoms that the zero-point terms cover, with those under 50 cm⁻¹ raised to that. The spread is that of the methods with dispersion. It isn't the whole error, since tunnelling, other paths, anharmonic motion and the other atoms' entropy are left out. None is given where a barrier is too low for the theory, or from a molecule that the method binds by under 3kT. They haven't been checked against measurements, and aren't rates of growth or etching.", "tables": [{"of": "From the gas over the saddle. It's for a free site and an ideal gas at 1 Torr, and holds while adsorbed molecules mostly desorb again. None is given where they would mostly fill the site.", "rates": [{"celsius": 25, "log10_per_second": {"r²SCAN+rVV10": -15.6, "HSE06-D3(BJ)": -16.6, "rev-vdW-DF2": -15.5, "RPBE": -24.3, "ωB97M-V on a cluster": -17.0}, "spread_in_decades": 1.5}, {"celsius": 250, "log10_per_second": {"r²SCAN+rVV10": -8.2, "HSE06-D3(BJ)": -8.8, "rev-vdW-DF2": -8.2, "RPBE": -13.2, "ωB97M-V on a cluster": -9.1}, "spread_in_decades": 0.9}, {"celsius": 600, "log10_per_second": {"r²SCAN+rVV10": -4.2, "HSE06-D3(BJ)": -4.6, "rev-vdW-DF2": -4.2, "RPBE": -7.2, "ωB97M-V on a cluster": -4.7}, "spread_in_decades": 0.5}]}, {"of": "From the adsorbed complex over the saddle. The molecule can desorb instead, so this doesn't rank gases by how readily they react.", "rates": [{"celsius": 25, "log10_per_second": {"r²SCAN+rVV10": -15.3, "HSE06-D3(BJ)": -15.6, "rev-vdW-DF2": -14.5, "RPBE": -16.7, "ωB97M-V on a cluster": -15.8}, "spread_in_decades": 1.3}, {"celsius": 250, "log10_per_second": {"r²SCAN+rVV10": -3.5, "HSE06-D3(BJ)": -3.7, "rev-vdW-DF2": -3.1, "RPBE": -4.3, "ωB97M-V on a cluster": -3.8}, "spread_in_decades": 0.7}, {"celsius": 600, "log10_per_second": {"r²SCAN+rVV10": 2.7, "HSE06-D3(BJ)": 2.6, "rev-vdW-DF2": 3.0, "RPBE": null, "ωB97M-V on a cluster": 2.6}, "spread_in_decades": 0.4}]}, {"of": "Backwards from the path's end over the saddle.", "rates": [{"celsius": 25, "log10_per_second": {"r²SCAN+rVV10": -15.5, "HSE06-D3(BJ)": -13.1, "rev-vdW-DF2": -13.5, "RPBE": -14.0, "ωB97M-V on a cluster": -17.0}, "spread_in_decades": 3.9}, {"celsius": 250, "log10_per_second": {"r²SCAN+rVV10": -3.3, "HSE06-D3(BJ)": -1.9, "rev-vdW-DF2": -2.2, "RPBE": -2.5, "ωB97M-V on a cluster": -4.2}, "spread_in_decades": 2.3}, {"celsius": 600, "log10_per_second": {"r²SCAN+rVV10": 3.2, "HSE06-D3(BJ)": 4.0, "rev-vdW-DF2": 3.8, "RPBE": 3.7, "ωB97M-V on a cluster": 2.6}, "spread_in_decades": 1.4}]}]}, "notes": ["A separate search over sites and conformers found no product of this equation alone that lies more than 0.05 eV below this path's."], "states": {"about": "All of these are r²SCAN+rVV10's, unless a key names another method. An atom's number is its place in the cell, and a bonded neighbour is any atom within about 1.3 times the sum of the covalent radii, which at a saddle can be a mere contact. Energies count from the surface before the step, with any arriving gas far away. An imaginary wavenumber is from DFT's curvature along a direction that the optimiser's model gave, so its size is roughly a lower limit. Stiff vibrations are the harmonic ones above 1300 cm⁻¹, of the atoms around the reacting bonds alone. A slab's gap and edges are those of the whole thin slab at its k-points, surface states and underside included, so they aren't the material's own. Those points omit Γ, so they can overstate even the slab's gap, and serve only to compare states. Where a molecule has no bound empty level, its LUMO is a state of its box. The dipole is the whole cell's, and is positive where its positive end is on top. Bader's charges are left out where their basins were doubtful, and on a slab with covalent bonds between like atoms, where their signs can mislead. Hirshfeld's are on another scale, and are usually several times smaller. ", "in_order": [{"state": "the surface before the step", "is": "a minimum", "lengths_Å": {"Si49–Si42": 2.36}, "stiff_vibrations_per_cm": [2059, 2065, 3799], "bonded_neighbours_Å": {"Si42": "Si37 2.36, Si49 2.36, Si34 2.38, Ge50 2.41", "Si49": "O73 1.66, Si42 2.36, Ge41 2.40, Ge52 2.47"}, "hirshfeld_charges_e": {"Si42": -0.01, "Si49": 0.17}, "gap_eV": {"r²SCAN+rVV10": 1.49, "HSE06-D3(BJ)": 1.89}, "band_edges_from_the_vacuum_eV": {"r²SCAN+rVV10": {"highest_filled": -4.73, "lowest_empty": -3.24}, "HSE06-D3(BJ)": {"highest_filled": -4.99, "lowest_empty": -3.1}}, "dipole_e_Å": 0.22}, {"state": "the arriving gas", "is": "a molecule of H₂O", "lengths_Å": {"O85–H86": 0.96}, "stiff_vibrations_per_cm": [1629, 3778, 3882], "bonded_neighbours_Å": {"O85": "H86 0.96, H87 0.96", "H86": "O85 0.96"}, "hirshfeld_charges_e": {"O85": -0.31, "H86": 0.15}, "homo_lumo_gap_eV": {"r²SCAN+rVV10": 7.19, "HSE06-D3(BJ)": 7.95}}, {"state": "the adsorbed complex", "is": "a minimum off the path, the lowest that was found with the gas whole, which may lie at another site", "energy_eV": -0.69, "lengths_Å": {"O85–H86": 0.97, "O85–H74": 1.71, "H86–O76": 1.91}, "stiff_vibrations_per_cm": [1649, 2074, 2078, 3368, 3613, 3719], "bonded_neighbours_Å": {"H74": "O73 0.98", "O76": "H77 0.96, Si51 1.68", "O85": "H87 0.97, H86 0.97", "H86": "O85 0.97"}, "hirshfeld_charges_e": {"H74": 0.11, "O76": -0.26, "O85": -0.25, "H86": 0.12}, "gap_eV": {"r²SCAN+rVV10": 1.49, "HSE06-D3(BJ)": 1.89}, "dipole_e_Å": 0.12}, {"state": "the path's start", "is": "a minimum", "energy_eV": -0.47, "lengths_Å": {"Si49–O85": 3.4, "Si42–H86": 3.83, "O85–H86": 0.97, "Si49–Si42": 2.36}}, {"state": "the saddle", "is": "a saddle", "energy_eV": 0.99, "lengths_Å": {"Si49–O85": 1.84, "Si42–H86": 2.13, "O85–H86": 1.03, "Si49–Si42": 3.11}, "angles_deg": {"H86–O85–Si49": 99, "Si42–Si49–O85": 70, "O85–H86–Si42": 144, "Si49–Si42–H86": 46}, "stiff_vibrations_per_cm": [1315, 1994, 2062, 2574, 3666, 3738], "bonded_neighbours_Å": {"Si42": "Si37 2.35, Si34 2.37, Ge50 2.42", "Si49": "O73 1.67, O85 1.84, Ge41 2.40, Ge52 2.43", "O85": "H87 0.97, H86 1.03, Si49 1.84", "H86": "O85 1.03"}, "hirshfeld_charges_e": {"Si42": -0.09, "Si49": 0.26, "O85": -0.13, "H86": 0.1}, "gap_eV": {"r²SCAN+rVV10": 1.34, "HSE06-D3(BJ)": 1.71}, "dipole_e_Å": 0.42}, {"state": "the path's end", "is": "a minimum", "energy_eV": -0.65, "lengths_Å": {"Si49–O85": 1.65, "Si42–H86": 1.49, "O85–H86": 2.34, "Si49–Si42": 3.74}, "stiff_vibrations_per_cm": [2064, 2078, 2186, 3643, 3798], "bonded_neighbours_Å": {"Si42": "H86 1.49, Si37 2.34, Si34 2.35, Ge50 2.39", "Si49": "O85 1.65, O73 1.65, Ge52 2.44, Ge41 2.47", "O85": "H87 0.96, Si49 1.65", "H86": "Si42 1.49"}, "hirshfeld_charges_e": {"Si42": 0.06, "Si49": 0.32, "O85": -0.29, "H86": -0.08}, "gap_eV": {"r²SCAN+rVV10": 1.65, "HSE06-D3(BJ)": 2.05}, "dipole_e_Å": 0.22}]}, "structures": {"about": "Positions in Å of the reacting groups and the atoms that hold them, with the vacuum along +z. The minima and saddles are r²SCAN+rVV10's. The slab is periodic in its plane, so two bonded atoms may be printed a cell apart.", "the path's start": "Si34 5.53 8.30 12.66; Si37 8.27 5.55 12.38; Ge41 4.21 4.09 13.97; Si42 6.99 6.85 13.88; Si49 6.08 5.07 15.13; Ge50 8.81 7.77 15.14; Ge52 7.78 3.30 15.15; O73 5.76 5.57 16.70; O85 5.47 8.27 16.13; H86 5.54 9.08 16.65; H87 5.53 7.51 16.72", "the saddle": "Si34 5.58 8.29 12.65; Si37 8.22 5.55 12.42; Ge41 4.18 4.04 14.00; Si42 6.88 6.76 13.92; Si49 5.88 4.39 15.66; Ge50 8.76 7.77 15.06; Ge52 7.93 3.17 15.20; O73 5.41 3.62 17.07; O85 5.79 5.96 16.62; H86 6.26 6.59 15.94; H87 6.20 5.94 17.50", "the path's end": "Si34 5.54 8.37 12.57; Si37 8.27 5.54 12.35; Ge41 4.24 4.04 14.14; Si42 7.00 6.95 13.73; Si49 5.86 4.21 16.00; Ge50 8.76 7.78 15.13; Ge52 7.91 3.12 15.25; O73 5.36 3.20 17.21; O85 5.94 5.66 16.78; H86 6.09 6.05 14.48; H87 5.88 5.55 17.74"}, "run_times": ["search for the step's paths with the learned potential PET-MAD and D3(BJ) (87 atoms): 3,300 s on 16 vCPUs (AMD EPYC).", "starts for a second search with the learned potential PET-MAD and D3(BJ) (87 atoms): 273 s on 8 vCPUs (AMD EPYC).", "searches for saddles and their ends with a learned potential, and not DFT (87 atoms): 142 s on one shared H100.", "single points on a second search's paths with the learned potential PET-MAD and D3(BJ) (87 atoms): 43 s on 4 vCPUs (AMD EPYC).", "search for the lowest product with the learned potential PET-MAD and D3(BJ) (87 atoms): 340 s on 16 vCPUs (AMD EPYC).", "first guesses at the step's saddles with the learned potential PET-MAD and D3(BJ) (87 atoms): 151 s on 16 vCPUs (Intel Xeon).", "relaxations with a learned potential, and not DFT (87 atoms): 41 s on one shared H100.", "checks of the proposed structures with the learned potential PET-MAD and D3(BJ) (87 atoms): 13 s on 8 vCPUs (Intel Xeon).", "single points of a molecule or a capped cluster in HSE06-D3(BJ), ωB97M-V, r²SCAN+rVV10, in a triple-zeta basis, in PySCF, 4 runs (26 to 29 atoms): 233 to 312 s each on 16 vCPUs (AMD EPYC, Intel Xeon).", "single points of a molecule or a capped cluster in HSE06-D3(BJ), ωB97M-V, r²SCAN+rVV10, in a triple-zeta basis, in PySCF (3 atoms): 12 s on 8 vCPUs (AMD EPYC)."]}